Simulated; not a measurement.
{"formula": "BaCo6As4", "space_group": "I4/mmm", "property": "plasma frequency and Fermi velocity", "method": {"name": "r²SCAN", "program": "The DFT code and BoltzTraP2 26.3.1", "known_error": "In our tests on 28 metals, its plasma frequencies missed the measured ones by 13% in the median and were mostly too high, most of all in the magnets Fe and FeSn, at 1.7 and 2.6 times the measured."}, "notes": ["BoltzTraP2 interpolated the bands from 119 irreducible k-points. The sums over the Fermi surface are at 300 K, without spin–orbit coupling. The plasma frequency is Drude's, unscreened. All electrons are taken to have one mean free path λ, which isn't calculated. Correlations that make electrons heavier are left out.", "The remaining notes are on the crystal's structure and ground state.", "r²SCAN puts the magnetic metals Cr, Fe and Co too low in energy beside many of their compounds, so one that has been made can seem unstable, most of all where that element is among its competing phases."], "values": {"plasma_frequency_eV": 3.26, "rms_fermi_velocity_1e5_m_per_s": 3.85, "resistivity_times_mean_free_path_1e-16_ohm_m2": 18.2, "lowest_plasma_frequency_eV": 2.19, "highest_plasma_frequency_eV": 3.68, "resistivity_times_mean_free_path_along_best_axis_1e-16_ohm_m2": 14.4, "resistivity_times_mean_free_path_along_worst_axis_1e-16_ohm_m2": 38.3}, "structure": {"cell": {"a": 3.791, "c": 23.811}, "sites": [["Ba", "2a", 0, 0, 0], ["Co", "4d", 0, 0.5, 0.25], ["Co", "8g", 0, 0.5, 0.1376], ["As", "4e", 0, 0, 0.1945], ["As", "4e", 0, 0, 0.416]], "relaxed_in": "r²SCAN", "starting_structure": "a calculated one from the Alexandria database"}, "ground_state": {"method": "r²SCAN", "program": "dft", "energy_above_hull_meV_per_atom": 100, "magnetic_order": "none"}, "notes_on_the_results": {"notes": ["The plasma frequency is 3.68 eV in the ab plane and 2.19 along c, with a root mean square of 3.26. On their own k-mesh, these sums have 0.43 states per eV and atom at the Fermi level.", "The resistivity times λ is 14.4 × 10⁻¹⁶ Ω m² in the ab plane and 38.3 along c, with a harmonic mean of 18.2."]}, "run_times": {"this_property": ["r²SCAN single point with band energies (11 atoms, 256 k-points, bands at 65 k-points): 22 s on 4 vCPUs (AMD EPYC).", "r²SCAN single point with band energies, 2 runs (11 atoms, 256 k-points): 12 s (bands at 119 k-points) and 24 s (bands at 320 k-points) on 16 vCPUs (AMD EPYC).", "BoltzTraP2, band interpolation and Boltzmann transport, 2 runs (11 atoms, 12 bands): 4 s (119 irreducible k-points) and 5 s (65 irreducible k-points) on 4 vCPUs (AMD EPYC).", "Together these used 12 vCPU-minutes."]}}